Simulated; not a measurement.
{"material": "Tl(0001) on Ta₂O₅(111) (B-type pentoxide structure)", "family": "metal films on oxides and halides", "design": {"metal": "Tl(0001)", "substrate": "Ta2O5(111)"}, "interface": "Tl(0001) on Ta₂O₅(111) (B-type pentoxide structure)", "metal_structure": "hcp", "model": "A clean film on a clean face, at 0 K. It is strained to a common cell with at least six of its atoms to a layer, and never to a smaller one or a multiple of that, even where the two lattices match, so it usually meets the face at many different sites. The work of adhesion is the work to part them, or twice the metal's surface energy if that is less. The contact angle follows from it by the Young–Dupré equation.", "method": "r²SCAN+rVV10 with PAW at 450 eV, in the DFT code. The learned potential PET-MAD searched for the face's reconstruction and the film's placing, and DFT relaxed the lowest that it found, with the ceramic's lower half held and the film's outer layers rigid. There is no dipole correction. Each material's crystal and surface energy, and an insulator's band edges, were calculated once beforehand, and aren't among this design's timed runs.", "check_against_measurements": {"summary": "The work of adhesion was compared with published wetting, mostly read at second hand (Harding 1970, Ogino 1973, Li 1992, Gladkikh 2015, and others). Nearly all is of liquid drops, whose works were divided by 0.78, the median ratio of the liquids' measured tensions to the calculated surface energies. On 46 pairs, changes were 0.73 J/m² off, against 0.84 for predicting none, but changes of substrate alone were no better than predicting none, and Fe, Co and Ni on silica came out about 1 J/m² too low. So the least change is supported only for a change of metal. A single contact angle, fitted to all pairs, does better, at 0.60. Pairs that reacted in the laboratory were left out, though some are allowed here, such as Ti on MgO. The angle was not scored, and the height and the barrier are unchecked. Three pairs that were found later, on Y₂O₃ and BaTiO₃, were missed by 0.4 to 0.6 J/m², and leave those figures nearly as they are. Only 16 of the listed crystals were compared, so the rest are unchecked, as are films of Sb, Bi and compounds.", "properties": {"work of adhesion": {"bar": "missed, with an error in a change of 0.73 J/m² where at most 0.45 was allowed, and 73% of signs right where 80% were needed", "least_change_taken_as_resolved": "0.8 J/m²"}}, "failed": {"a work of adhesion's change between two substrates": "an error in a change of 0.68 J/m², against a bar of 0.45 and 0.60 for predicting no change"}}, "known_limit": "The work to part is the strained film's, while the metal's surface energy is the unstrained one. The contact angle, the cap on the work of adhesion and any interface energy therefore mix the two, and may be biased where the strain changes the film's area by over 5%, as it does in this cell. The size of that bias wasn't calculated.", "warnings": ["A barrier below about 1 eV may be no barrier at all, since r²SCAN's Fermi level stops near its own conduction edge, which lies up to 0.8 eV below HSE06's.", "There is no Hubbard U, and no spin unless the metal is a magnet, so electrons that pass to the oxide's cations are poorly described."], "work_of_adhesion_J_per_m2": 0.49, "work_to_part_J_per_m2": 0.49, "work_to_part_before_sides_relax_J_per_m2": 0.63, "work_to_part_by_PET_MAD_J_per_m2": 0.32, "given_back_as_sides_relax_J_per_m2": {"film": 0.02, "ceramic": 0.12}, "contact_angle_degrees": 88, "metal_surface_energy_J_per_m2": 0.47, "ceramic_surface_energy_mean_of_both_faces_J_per_m2": 1.17, "first_layer_above_highest_ceramic_atom_angstrom": 2.19, "first_layer_to_nearest_ceramic_atom": {"Tl–O": {"least_angstrom": 2.66, "mean_angstrom": 3.03, "film_atoms": 10, "film_atoms_near_the_least": 5, "near_means_within_angstrom": 0.35}, "Tl–Ta": {"least_angstrom": 3.19, "mean_angstrom": 3.73, "film_atoms": 10, "film_atoms_near_the_least": 2, "near_means_within_angstrom": 0.35}}, "in_the_top_angstrom_of_a_cell_of_the_bare_face": "5 O and 2 Ta", "area_angstrom2": 100.1, "film_principal_strains": [0.002, -0.0521], "angle_as_laid_between_film_shortest_in_plane_bond_and_face_shortest_repeat_degrees": 0.0, "k_mesh": [4, 2, 1], "electron_barrier_with_HSE06_edges_eV": 0.79, "ceramic_HSE06_gap_on_its_mesh_eV": 4.79, "barrier_range_over_the_middle_atoms_eV": 0.38, "barrier_definition": "The bulk's HSE06 conduction edge, lined up on the electrostatic potential at the slab's middle atoms, less the slab's r²SCAN+rVV10 Fermi level. The range is the span of those atoms' line-ups. That span is between single sites of a thin, relaxed slab, and isn't the mean's error. In 173 test designs the innermost atoms alone moved the mean by at most about 0.25 eV.", "bulk_HSE06_and_r2SCAN_edges_seconds_on_16_CPUs": 100, "crystals": ["Ta₂O₅ is indexed in C2/c, with a = 12.782 Å, b = 4.846 Å, c = 5.512 Å, β = 104.2°, as DFT relaxed it. It started from the Crystallography Open Database's entry 1528678, of Nb2O5, which PET-MAD relaxed first."], "structure_relaxed_by_PET_MAD": {"cell_angstrom": [[6.835, 0.0, 0.0], [-0.906, 14.651, 0.0], [0.0, 0.0, 31.716]], "elements": ["O", "O", "O", "O", "O", "O", "Ta", "Ta", "O", "O", "Ta", "Ta", "O", "O", "O", "O", "Ta", "Ta", "O", "O", "Ta", "Ta", "O", "O", "O", "O", "O", "O", "O", "O", "O", "O", "O", "O", "Ta", "Ta", "O", "O", "Ta", "Ta", "O", "O", "O", "O", "Ta", "Ta", "O", "O", "Ta", "Ta", "O", "O", "O", "O", "O", "O", "O", "O", "O", "O", "O", "O", "Ta", "Ta", "O", "O", "Ta", "Ta", "O", "O", "O", "O", "Ta", "Ta", "O", "O", "Ta", "Ta", "O", "O", "O", "O", "O", "O", "Tl", "Tl", "Tl", "Tl", "Tl", "Tl", "Tl", "Tl", "Tl", "Tl", "Tl", "Tl", "Tl", "Tl", "Tl", "Tl", "Tl", "Tl", "Tl", "Tl", "Tl", "Tl", "Tl", "Tl", "Tl", "Tl", "Tl", "Tl", "Tl", "Tl", "Tl", "Tl", "Tl", "Tl", "Tl", "Tl", "Tl", "Tl", "Tl", "Tl"], "positions_angstrom": [[2.643, 1.044, 5.5], [2.19, 8.37, 5.5], [-0.392, 14.304, 5.936], [0.061, 6.979, 5.936], [0.587, 2.85, 6.247], [0.134, 10.175, 6.247], [2.49, 2.67, 6.421], [2.038, 9.995, 6.421], [4.475, 2.781, 6.409], [4.022, 10.106, 6.409], [2.071, 6.576, 6.381], [1.618, 13.901, 6.381], [2.413, 4.797, 5.952], [1.961, 12.122, 5.952], [5.806, 4.953, 7.202], [5.353, 12.278, 7.202], [5.96, 3.128, 7.468], [5.508, 10.454, 7.468], [3.934, 6.97, 7.013], [3.481, 14.296, 7.013], [5.79, 6.835, 7.433], [5.337, 14.161, 7.433], [1.188, 6.394, 7.989], [0.735, 13.72, 7.989], [2.382, 2.05, 8.139], [1.929, 9.376, 8.139], [6.637, 1.28, 8.318], [6.184, 8.605, 8.318], [0.588, 3.772, 9.036], [0.135, 11.097, 9.036], [4.845, 3.111, 9.109], [4.392, 10.436, 9.109], [5.779, 6.126, 9.492], [5.326, 13.452, 9.492], [1.007, 5.528, 9.813], [0.554, 12.854, 9.813], [2.915, 5.445, 9.83], [2.462, 12.77, 9.83], [1.219, 1.891, 9.84], [0.767, 9.217, 9.84], [1.555, 0.135, 10.263], [1.102, 7.46, 10.263], [4.431, 0.711, 10.404], [3.978, 8.036, 10.404], [4.344, 6.281, 10.792], [3.89, 13.607, 10.796], [2.6, 2.732, 10.829], [2.148, 10.055, 10.833], [4.521, 2.676, 10.823], [4.067, 9.999, 10.825], [6.57, 2.056, 11.214], [6.122, 9.382, 11.212], [0.68, 5.061, 11.585], [0.237, 12.386, 11.587], [4.943, 4.404, 11.664], [4.501, 11.728, 11.661], [5.722, 6.902, 12.379], [5.263, 14.226, 12.387], [3.134, 6.092, 12.509], [2.692, 13.405, 12.528], [4.321, 1.756, 12.67], [3.885, 9.093, 12.687], [6.548, 1.37, 13.216], [6.117, 8.693, 13.207], [1.554, 1.211, 13.672], [1.126, 8.539, 13.675], [6.397, 5.066, 13.189], [5.949, 12.387, 13.182], [6.544, 3.245, 13.525], [6.093, 10.563, 13.533], [3.071, 3.416, 14.642], [2.631, 10.739, 14.654], [3.42, 1.609, 14.254], [2.981, 8.938, 14.272], [1.028, 5.434, 14.302], [0.577, 12.746, 14.31], [3.014, 5.481, 14.203], [2.573, 12.815, 14.231], [4.933, 5.36, 14.472], [4.493, 12.669, 14.476], [5.437, 1.235, 14.76], [5.025, 8.51, 14.757], [2.42, 14.478, 15.139], [2.884, 7.133, 15.141], [0.196, 3.85, 17.57], [3.637, 3.774, 17.737], [2.024, 6.753, 17.866], [5.433, 6.815, 16.92], [0.514, 9.708, 17.644], [3.933, 9.71, 17.832], [2.384, 12.616, 17.982], [5.814, 12.586, 17.042], [0.833, 15.537, 17.808], [4.294, 15.472, 17.528], [2.024, 2.87, 20.643], [5.462, 2.795, 20.604], [3.931, 5.779, 20.574], [0.434, 5.724, 20.641], [2.322, 8.708, 20.69], [5.762, 8.636, 20.551], [4.252, 11.635, 20.62], [0.746, 11.585, 20.635], [2.636, 14.59, 20.682], [6.056, 14.506, 20.591], [0.161, 3.747, 23.458], [3.578, 3.747, 23.458], [2.03, 6.677, 23.458], [5.447, 6.677, 23.458], [0.482, 9.607, 23.458], [3.899, 9.607, 23.458], [2.351, 12.537, 23.458], [5.768, 12.537, 23.458], [0.803, 15.468, 23.458], [4.22, 15.468, 23.458], [1.816, 2.77, 26.216], [5.233, 2.77, 26.216], [3.685, 5.7, 26.216], [0.268, 5.7, 26.216], [2.137, 8.63, 26.216], [5.554, 8.63, 26.216], [4.006, 11.561, 26.216], [0.589, 11.561, 26.216], [2.458, 14.491, 26.216], [5.876, 14.491, 26.216]]}, "structure_relaxed_by_DFT": {"cell_angstrom": [[6.835, 0.0, 0.0], [-0.906, 14.651, 0.0], [0.0, 0.0, 31.716]], "elements": ["O", "O", "O", "O", "O", "O", "Ta", "Ta", "O", "O", "Ta", "Ta", "O", "O", "O", "O", "Ta", "Ta", "O", "O", "Ta", "Ta", "O", "O", "O", "O", "O", "O", "O", "O", "O", "O", "O", "O", "Ta", "Ta", "O", "O", "Ta", "Ta", "O", "O", "O", "O", "Ta", "Ta", "O", "O", "Ta", "Ta", "O", "O", "O", "O", "O", "O", "O", "O", "O", "O", "O", "O", "Ta", "Ta", "O", "O", "Ta", "Ta", "O", "O", "O", "O", "Ta", "Ta", "O", "O", "Ta", "Ta", "O", "O", "O", "O", "O", "O", "Tl", "Tl", "Tl", "Tl", "Tl", "Tl", "Tl", "Tl", "Tl", "Tl", "Tl", "Tl", "Tl", "Tl", "Tl", "Tl", "Tl", "Tl", "Tl", "Tl", "Tl", "Tl", "Tl", "Tl", "Tl", "Tl", "Tl", "Tl", "Tl", "Tl", "Tl", "Tl", "Tl", "Tl", "Tl", "Tl", "Tl", "Tl", "Tl", "Tl"], "positions_angstrom": [[2.643, 1.044, 5.5], [2.19, 8.37, 5.5], [-0.392, 14.304, 5.936], [0.061, 6.979, 5.936], [0.587, 2.85, 6.247], [0.134, 10.175, 6.247], [2.49, 2.67, 6.421], [2.038, 9.995, 6.421], [4.475, 2.781, 6.409], [4.022, 10.106, 6.409], [2.071, 6.576, 6.381], [1.618, 13.901, 6.381], [2.413, 4.797, 5.952], [1.961, 12.122, 5.952], [5.806, 4.953, 7.202], [5.353, 12.278, 7.202], [5.96, 3.128, 7.468], [5.508, 10.454, 7.468], [3.934, 6.97, 7.013], [3.481, 14.296, 7.013], [5.79, 6.835, 7.433], [5.337, 14.161, 7.433], [1.188, 6.394, 7.989], [0.735, 13.72, 7.989], [2.382, 2.05, 8.139], [1.929, 9.376, 8.139], [6.637, 1.28, 8.318], [6.184, 8.605, 8.318], [0.588, 3.772, 9.036], [0.135, 11.097, 9.036], [4.845, 3.111, 9.109], [4.392, 10.436, 9.109], [5.779, 6.126, 9.492], [5.326, 13.452, 9.492], [1.007, 5.528, 9.813], [0.554, 12.854, 9.813], [2.915, 5.445, 9.83], [2.462, 12.77, 9.83], [1.219, 1.891, 9.84], [0.767, 9.217, 9.84], [1.555, 0.135, 10.263], [1.102, 7.46, 10.263], [4.431, 0.711, 10.404], [3.978, 8.036, 10.404], [4.339, 6.288, 10.815], [3.882, 13.61, 10.818], [2.6, 2.725, 10.828], [2.154, 10.039, 10.835], [4.522, 2.669, 10.842], [4.077, 9.993, 10.85], [6.582, 2.074, 11.163], [6.134, 9.404, 11.152], [0.683, 5.056, 11.562], [0.228, 12.386, 11.563], [4.946, 4.402, 11.637], [4.499, 11.733, 11.637], [5.727, 6.893, 12.32], [5.267, 14.229, 12.329], [3.122, 6.126, 12.456], [2.673, 13.45, 12.461], [4.411, 1.818, 12.698], [4.01, 9.16, 12.723], [6.566, 1.36, 13.201], [6.119, 8.68, 13.214], [1.59, 1.222, 13.634], [1.138, 8.538, 13.677], [6.386, 5.066, 13.187], [5.933, 12.383, 13.189], [6.598, 3.251, 13.507], [6.164, 10.576, 13.53], [2.993, 3.48, 14.494], [2.515, 10.82, 14.422], [3.407, 1.628, 14.271], [2.957, 8.966, 14.29], [0.994, 5.51, 14.279], [0.531, 12.87, 14.271], [2.992, 5.495, 14.155], [2.533, 12.816, 14.165], [4.914, 5.347, 14.412], [4.461, 12.678, 14.417], [5.524, 1.176, 14.728], [5.126, 8.429, 14.742], [2.437, 14.488, 15.087], [2.906, 7.139, 15.093], [0.124, 3.776, 17.057], [3.547, 3.704, 17.369], [1.821, 6.694, 17.598], [5.288, 6.721, 17.079], [0.356, 9.652, 17.029], [3.801, 9.688, 17.28], [2.172, 12.539, 17.644], [5.615, 12.539, 17.081], [0.694, 15.488, 17.367], [4.158, 15.432, 17.315], [1.955, 2.763, 20.122], [5.413, 2.738, 20.078], [3.801, 5.692, 20.164], [0.302, 5.604, 20.197], [2.304, 8.686, 20.122], [5.744, 8.575, 19.976], [4.15, 11.515, 20.104], [0.614, 11.465, 20.162], [2.601, 14.486, 20.186], [6.026, 14.437, 20.131], [0.167, 3.777, 22.82], [3.585, 3.777, 22.82], [2.037, 6.707, 22.82], [5.454, 6.707, 22.82], [0.488, 9.637, 22.82], [3.906, 9.637, 22.82], [2.358, 12.567, 22.82], [5.775, 12.567, 22.82], [0.81, 15.498, 22.82], [4.227, 15.498, 22.82], [1.822, 2.8, 25.578], [5.24, 2.8, 25.578], [3.692, 5.73, 25.578], [0.274, 5.73, 25.578], [2.144, 8.66, 25.578], [5.561, 8.66, 25.578], [4.013, 11.591, 25.578], [0.596, 11.591, 25.578], [2.465, 14.521, 25.578], [5.882, 14.521, 25.578]]}, "run_times": ["search of a film's placings with PET-MAD (124 atoms): 133 s on 16 vCPUs (AMD EPYC).", "r²SCAN+rVV10 relaxation of a slab, 5 runs (40 to 124 atoms): 90 to 585 s each on 16 vCPUs (AMD EPYC, Intel Xeon).", "r²SCAN+rVV10 levels of a slab (124 atoms): 85 s on 16 vCPUs (AMD EPYC)."]}